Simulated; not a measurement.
{"formula": "Cu2Sb", "space_group": "P4/nmm", "property": "relaxed structure and ground state", "method": {"name": "r²SCAN", "program": "ABINIT 10.8.3", "in_general": "The crystal is relaxed with density functional theory in ABINIT, a plane-wave PAW code, using r²SCAN, a meta-GGA functional, with spin. DFT starts from a learned potential's guess (PET-MAD or PET-OMat) where that lies near the starting structure, and from the starting structure too where the guess goes far. A few collinear magnetic orders are tried wherever a moment survives, and the relaxation keeps the starting symmetry unless such an order lowers it. All this is at 0 K, for perfectly ordered crystals, without zero-point energy, spin–orbit coupling, a Hubbard U or long-range dispersion forces. ABINIT's PAW files are the JTH set, which was made with PBE."}, "structure": {"origin_choice": 2, "cell": {"a": 4.001, "c": 6.064}, "sites": [["Cu", "2a", 0.75, 0.25, 0], ["Cu", "2c", 0.25, 0.25, 0.2661], ["Sb", "2c", 0.25, 0.25, 0.7022]], "relaxed_in": "r²SCAN", "starting_structure": "a measured one from the Crystallography Open Database", "before_relaxation": {"space_group": "P4/nmm", "origin_choice": 2, "cell": {"a": 4.001, "c": 6.104}, "sites": [["Cu", "2a", 0.75, 0.25, 0], ["Cu", "2c", 0.25, 0.25, 0.27], ["Sb", "2c", 0.25, 0.25, 0.7]]}}, "values": {"volume_Å3_per_atom": 16.18, "density_g_per_cm3": 8.51, "formation_energy_eV_per_atom": 0.03, "band_gap_eV": 0.0, "magnetic_order": "none"}, "measured": ["Measured at an unlisted temperature: a = 4.001 Å and c = 6.104 Å (Zeitschrift für Kristallographie 171, 23, 1985; COD 9008317). The relaxed volume is 0.7% smaller. In the measured cell, the relaxed fractional coordinates put every atom within 0.03 Å of its measured place."], "notes_on_the_results": {"notes": ["Relaxed Cu₂Sb: space group P4/nmm, 6 atoms in the primitive cell, 16.18 Å³ per atom, 8.51 g/cm³", "Neighbours: Cu1 has 8 Cu (4 at 2.57 and 4 at 2.83 Å) and 4 Sb at 2.70 Å [cuboctahedron]. Cu2 has 4 Cu at 2.57 Å and 5 Sb (1 at 2.64 and 4 at 2.84 Å). Sb has 9 Cu (1 at 2.64, 4 at 2.70 and 4 at 2.84 Å). The shortest Sb–Sb distance is 3.74 Å.", "Formation energy: 0.030 eV per atom, from fcc Cu (space group Fm-3m) and rhombohedral Sb (space group R-3m).", "Magnetism: no moments. No lower state came from starting with parallel spins.", "Band gap (r²SCAN): none, so it is a metal. The density of states at the Fermi level, averaged over about 0.1 eV, is 0.27 per eV per atom."]}, "run_times": {"this_calculation": ["ABINIT, r²SCAN single point, 4 runs (6 atoms): from 1.7 min (75 k-points, spin-polarised, light settings) to 4.0 min (256 k-points, spin-polarised, light settings) on 16 vCPUs (AMD EPYC), summing to 11 min.", "The learned potential PET-OMat, finite-difference Hessian to precondition DFT's relaxation, 2 runs (6 atoms): 8 to 12 s each on 4 vCPUs (AMD EPYC).", "ABINIT, r²SCAN relaxation, 2 runs (6 atoms, 2 steps): 2.9 min (192 k-points) and 4.7 min (490 k-points) on 16 vCPUs (AMD EPYC).", "ABINIT, r²SCAN single point with band energies (6 atoms, 490 k-points, bands at 144 k-points): 4.0 min on 16 vCPUs (AMD EPYC).", "Together these used 6.0 vCPU-hours."]}}